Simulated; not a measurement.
{"formula": "Li2MgW2O8", "space_group": "P-1", "property": "orbital make-up of the electronic states", "method": {"name": "r²SCAN, with Löwdin's projections of the states", "program": "our DFT code", "known_error": "In our tests on 61 crystals, our DFT code and VASP agreed within 0.05 eV on a centre and 1 point on a share nine times in ten, but another choice of orbitals often changes a share by 10 to 60% of itself, and typically moves a centre by 0.1 eV, or by 0.3 for an early metal's d and 0.7 for a metal's p."}, "notes": ["Our DFT code projects the states on free atoms' orbitals, made orthogonal by Löwdin's method, and our own script averages over energy, so counts and shares are approximate.", "A shell's centre is the mean energy of the middle 80% of its filled states, over all its element's atoms, and its marks are the means around their 10% and 90% points. Its count includes its share of the bonds, so a formally empty shell has one too.", "What a shell has below the lowest energy that is counted, as in the 2s bands of N, O and F, is left out, so its count can be short.", "Energies are from the valence-band top, and states are counted down to −12 eV. A shell may have gaps between its marks, so its centre is a mean and needn't be a level. Weight in a distant band can pull a mark far out, and the centre too.", "The shares of the highest filled and the lowest empty state are means over any states that are degenerate with them. Those within 0.3 eV can differ, since a flatter band nearby can outweigh that state.", "The rest of the states lies in shells that aren't named, such as most elements' outer s, or in no orbital, as between the atoms. Most metals' empty p shells aren't projected on, so their neighbours' counts and shares take in part of that weight.", "These states are calculated without spin–orbit coupling, which would split W 5d.", "The remaining notes are on the crystal's structure and ground state.", "In a wide-gap oxide of Ti, V, Nb, Ta, Mo or W, the gap in r²SCAN is typically 0 to 15% below the measured edge of absorption, by our tests."], "structure": {"cell": {"a": 4.92, "b": 5.618, "c": 5.861, "alpha": 108.92, "beta": 91.62, "gamma": 115.59}, "sites": [["Li", "2i", 0.4712, 0.9309, 0.2563], ["Mg", "1a", 0, 0, 0], ["W", "2i", 0.2351, 0.465, 0.6667], ["O", "2i", 0.013, 0.7512, 0.1899], ["O", "2i", 0.0502, 0.7214, 0.6675], ["O", "2i", 0.4536, 0.2751, 0.5432], ["O", "2i", 0.4689, 0.2414, 0.0792]], "relaxed_in": "r²SCAN", "starting_structure": "a calculated one from the Open Quantum Materials Database"}, "values": {"filled_shells": {"W 5d": {"electrons_per_atom": 3.1, "centre_eV": -4.08, "lower_mark_eV": -5.3, "upper_mark_eV": -2.2}, "O 2p": {"electrons_per_atom": 5.0, "centre_eV": -2.32, "lower_mark_eV": -4.8, "upper_mark_eV": -0.5}}, "shares_within_0.3_eV_of_the_valence_band_top_percent": {"O 2p": 98, "W 5d": 1, "the rest": 1}, "shares_within_0.3_eV_of_the_conduction_band_bottom_percent": {"W 5d": 68, "O 2p": 27, "the rest": 5}, "shares_of_the_highest_filled_state_percent": {"O 2p": 99, "the rest": 1}, "shares_of_the_lowest_empty_state_percent": {"W 5d": 71, "O 2p": 23, "the rest": 7}}, "ground_state": {"method": "r²SCAN", "program": "our DFT code", "energy_above_hull_meV_per_atom": 0, "magnetic_order": "none"}, "run_times": {"this_property": ["Our DFT code, r²SCAN single point with density of states (13 atoms, 180 k-points, 1,560-point k-mesh for the density of states): 64 s on 16 vCPUs (Intel Xeon)."]}}